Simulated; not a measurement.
{"formula": "Mn2CoNi2PtAl2", "space_group": "P-4m2", "property": "orbital make-up of the electronic states", "method": {"name": "r²SCAN, with Löwdin's projections of the states", "program": "our DFT code", "known_error": "In our tests on 61 crystals, our DFT code and VASP agreed within 0.05 eV on a centre and 1 point on a share nine times in ten, but another choice of orbitals often changes a share by 10 to 60% of itself, and typically moves a centre by 0.1 eV, or by 0.3 for an early metal's d and 0.7 for a metal's p."}, "notes": ["Our DFT code projects the states on free atoms' orbitals, made orthogonal by Löwdin's method, and our own script averages over energy, so counts and shares are approximate.", "A shell's centre is the mean energy of the middle 80% of its filled states, over all its element's atoms, and its marks are the means around their 10% and 90% points. Its count includes its share of the bonds, so a formally empty shell has one too.", "Energies are from the Fermi level, and states are counted down to −12 eV, or −17 for Al 3p. A shell may have gaps between its marks, so its centre is a mean and needn't be a level. Weight in a distant band can pull a mark far out, and the centre too.", "Densities of states are of both spins, and are converged to about 5%, except beside narrow peaks and in dips. Those at the Fermi level are averaged over about 0.1 eV, so beside a steep edge they take in its tail.", "The rest of the states lies in shells that aren't named, such as most elements' outer s, or in no orbital, as between the atoms. Most metals' empty p shells aren't projected on, so their neighbours' counts and shares take in part of that weight.", "These states are calculated without spin–orbit coupling, which would split Pt 5d.", "The remaining notes are on the crystal's structure and ground state.", "r²SCAN puts the magnetic metals Cr, Fe and Co too low in energy beside many of their compounds, so one that has been made can seem unstable, most of all where that element is among its competing phases.", "r²SCAN can give a metal moments that are too large, or that the real one lacks, and can choose the wrong order."], "structure": {"cell": {"a": 4.088, "c": 6.059}, "sites": [["Mn", "2g", 0, 0.5, 0.2332], ["Co", "1a", 0, 0, 0], ["Ni", "1b", 0.5, 0.5, 0], ["Ni", "1d", 0, 0, 0.5], ["Pt", "1c", 0.5, 0.5, 0.5], ["Al", "2g", 0, 0.5, 0.7611]], "relaxed_in": "r²SCAN", "starting_structure": "a calculated one from the Open Quantum Materials Database"}, "values": {"filled_shells": {"Mn 3d": {"electrons_per_atom": 5.6, "centre_eV": -2.92, "lower_mark_eV": -5.1, "upper_mark_eV": -1.3}, "Co 3d": {"electrons_per_atom": 7.9, "centre_eV": -2.35, "lower_mark_eV": -4.2, "upper_mark_eV": -1.2}, "Ni 3d": {"electrons_per_atom": 8.8, "centre_eV": -2.61, "lower_mark_eV": -4.3, "upper_mark_eV": -1.5}, "Pt 5d": {"electrons_per_atom": 9.1, "centre_eV": -4.48, "lower_mark_eV": -6.2, "upper_mark_eV": -2.1}, "Al 3p": {"electrons_per_atom": 2.7, "centre_eV": -4.09, "lower_mark_eV": -7.1, "upper_mark_eV": -1.1}}, "states_at_the_fermi_level_per_eV_per_atom": 0.26, "mean_states_per_eV_per_atom_in_ranges_from_the_fermi_level": {"−1.5 to 0 eV": 0.54, "−0.3 to 0 eV": 0.25, "0 to 0.3 eV": 0.38, "0 to 1.5 eV": 0.45}, "shares_at_the_fermi_level_percent": {"Ni 3d": 26, "Al 3p": 22, "Mn 3d": 17, "Pt 5d": 10, "Co 3d": 6, "the rest": 19}, "states_at_the_fermi_level_per_eV_per_atom_of_its_element": {"Mn 3d": 0.18, "Co 3d": 0.13, "Ni 3d": 0.27, "Pt 5d": 0.21, "Al 3p": 0.23}}, "ground_state": {"method": "r²SCAN", "program": "our DFT code", "energy_above_hull_meV_per_atom": 6, "magnetic_order": "ferromagnetic"}, "notes_on_the_results": {"notes": ["Within 1.5 eV of the Fermi level the density of states, per eV and atom and averaged over about 0.1 eV, is highest (1.66) at the lower end of that range. Within 1.5 eV of the Fermi level it is lowest (0.24) at −0.15 eV."]}, "run_times": {"this_property": ["Our DFT code, r²SCAN single point with density of states (8 atoms, 486 k-points, 2,816-point k-mesh for the density of states, spin-polarised): 54 s on 16 vCPUs (AMD EPYC)."]}}